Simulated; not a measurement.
{"material": "amorphous SiO₂/largely crystalline HfO₂ with an oxide layer of Be, at 3.6×10¹⁴ cations/cm²", "family": "thinner and thicker dipole layers between amorphous silica and largely crystalline hafnia", "design": {"dopant": "Be", "codopant": null, "share": 50, "cations": 4}, "added_cations_1e14_per_cm2": {"Be": 3.63}, "method": "Learned potentials made this structure. NEP89 quenched the two films, and PET-MAD relaxed them, and then, with every mass set to 25 u, melted the middle of the stack at 5000 K, held it at 3200 K for 4.5 ps, cooled it to 1400 K in 9 ps and then to 100 K, and relaxed it. r²SCAN at 500 eV (PAW, Γ point, dipole correction) then relaxed it for up to 12 steps, towards 0.12 eV/Å. Atoms tagged 0 stayed where the potentials put them, and those tagged 2 moved as one body. The undoped stacks' and crystalline oxides' values were calculated beforehand in the DFT code, with the same PAW files. A threshold shift is the vacuum step of a blank, which is the same stack with a layer of HfO₂, less this stack's. The blank's layer has as many cations as this one. What HSE06 adds to the blank is taken from a blank with eight. No cell was tested for whether bonds still join the silica to the hafnia.", "check_against_measurements": "At this dose the method failed its check. With La, Al and Y, mean shifts from the blank were 0.165 V off, where predicting no shift gives 0.166, though the three came out in the measured order. From the stack with no layer, which wasn't the check's zero, they were 0.05 V off. The measured values were interpolated or scaled from other doses, and the other elements and quantities are unchecked at this one. No measured shift was compared for Be.", "limits": "There is no silicon channel, gate metal or fixed charge, and the layer was put at the interface by hand. The potentials have no explicit long-range electrostatics. PET-MAD's energies favour large dipoles more than r²SCAN's do, so it probably exaggerates differences between layers. The slab's free faces can set its gap. The melt's height is fixed by an assumed volume for each oxide, which the added thickness mostly repeats.", "note": "This is one small glass. Its step scatters from glass to glass by 0.6 to 1.2 V, depending on the layer, so only the mean of many is a prediction. A state's shares are as the DFT code divides it among the atoms, and another division would give other shares.", "zero_of_the_shifts": "The blank only adds HfO₂ to HfO₂, which should shift nothing, yet its vacuum step lies 0.21 ± 0.05 V from that of the stack with no layer, for an unknown cause. So the zero of these shifts is unsure by about that much, and those from the blank were mostly more negative than the measured ones.", "threshold_shift_of_all_cells_V": {"mean": 0.007, "standard_error": 0.064, "cells": 128, "mean_from_the_stack_with_no_layer": 0.22}, "r2SCAN": {"vacuum_step_hafnia_less_silica_eV": -1.674, "slab_gap_eV": 4.121, "highest_filled_state_shares": {"O": 0.93, "Si": 0.0, "Hf": 0.05, "Be": 0.02}, "lowest_empty_state_shares": {"O": 0.4, "Si": 0.01, "Hf": 0.59, "Be": 0.0}, "threshold_shift_V": 0.674, "largest_force_left_eV_per_angstrom": 0.087, "dopants": {"Be": {"effective_coordination_number": 2.92, "oxygen_bond_angstrom": 1.549, "share_of_its_oxygens_on_Si": 0.55, "share_of_its_oxygens_on_Hf": 0.64}}, "Si_O_Si_bridges": 43, "oxygens_on_one_Si": 10, "O_O_bonds": 0}, "structure_from_the_learned_potentials": {"cell_angstrom": [10.5, 10.5, 27.0], "elements": "O O Si O O O O Si Si O O Si O O O Si O O Si Si Si O O Si O O O Si O O Si Si O O O O O Si Si O O O Si Si O O Si O O Si O O O O O O O O O Si O Si Si O O O O Si Si O O Si O Hf O Hf O Hf Hf O O Hf Hf O O O O Hf O O O O O O O Hf O Hf O Hf O Hf O O Hf O O Hf O O O Hf O Hf O O O O O Hf O O O Hf O O O O Hf Hf O Hf Hf Hf O O O Hf O O O O O Hf O O Be Be Be O Be O", "tags": "01110100010100111001001000001100110001001010111011101010000110101111011111221112112122221122211211111212211122222222111112111212122112122221122211111111", "positions_angstrom": [[2.293, 9.936, 7.185], [7.852, 0.604, 10.013], [5.324, 7.361, 12.338], [3.612, 2.517, 10.13], [10.026, 10.475, 7.39], [9.314, 5.54, 11.547], [7.614, 9.796, 6.081], [3.198, 8.731, 6.59], [0.568, 2.601, 8.658], [3.524, 0.749, 12.38], [9.346, 1.275, 5.293], [3.057, 9.699, 12.677], [1.461, 1.271, 8.666], [9.196, 4.045, 5.424], [4.735, 3.099, 12.385], [6.723, 6.281, 9.761], [4.666, 5.945, 13.091], [6.15, 9.936, 8.237], [1.002, 10.329, 8.084], [8.127, 4.424, 11.668], [3.392, 6.002, 7.467], [3.493, 7.612, 7.743], [7.663, 4.68, 13.228], [0.441, 7.893, 5.79], [5.853, 1.203, 6.275], [0.282, 7.858, 7.432], [1.754, 5.787, 7.533], [6.083, 5.442, 6.732], [8.135, 7.101, 9.821], [5.391, 0.708, 10.754], [0.398, 6.431, 8.242], [9.341, 2.633, 6.214], [7.01, 4.839, 10.533], [2.86, 3.262, 14.478], [2.081, 8.043, 5.518], [0.166, 2.857, 7.116], [4.703, 9.292, 6.109], [3.059, 4.013, 9.709], [6.062, 10.117, 6.62], [10.09, 9.16, 5.209], [1.085, 4.691, 16.286], [6.029, 2.026, 8.736], [9.94, 1.7, 15.029], [9.2, 10.286, 5.985], [0.76, 9.466, 9.442], [1.498, 3.771, 9.288], [0.327, 9.598, 10.996], [9.614, 5.577, 7.646], [10.067, 0.526, 11.276], [4.321, 1.788, 11.391], [9.721, 2.45, 9.494], [6.267, 6.156, 8.175], [3.274, 4.942, 10.992], [4.55, 5.86, 6.265], [1.698, 9.462, 11.841], [10.116, 6.56, 5.278], [7.469, 5.895, 5.959], [5.995, 3.833, 6.736], [8.076, 2.392, 7.193], [6.341, 0.606, 9.434], [4.197, 8.558, 12.419], [9.087, 5.544, 6.07], [9.001, 1.577, 10.632], [3.85, 4.76, 8.436], [9.853, 8.339, 11.39], [6.756, 2.643, 14.506], [5.643, 7.025, 10.76], [9.501, 6.918, 10.701], [6.465, 2.39, 7.218], [8.41, 2.811, 11.556], [0.325, 6.586, 9.805], [7.994, 3.65, 14.454], [9.459, 2.985, 14.178], [8.094, 0.165, 17.67], [4.551, 0.396, 19.782], [8.043, 1.658, 21.36], [2.73, 9.687, 18.103], [0.97, 6.04, 17.58], [2.363, 3.189, 16.371], [6.289, 2.809, 21.789], [9.579, 6.979, 17.385], [7.845, 5.913, 17.411], [9.789, 4.244, 20.258], [8.108, 4.337, 15.957], [4.55, 5.646, 19.776], [9.796, 0.367, 21.735], [1.04, 0.401, 19.777], [4.545, 6.905, 21.358], [7.935, 9.325, 16.167], [2.554, 9.623, 14.244], [9.798, 8.059, 21.788], [8.046, 8.374, 19.974], [4.548, 8.373, 19.969], [9.85, 9.638, 18.081], [0.701, 2.004, 16.074], [4.544, 1.658, 21.361], [4.446, 2.258, 16.26], [4.481, 5.744, 17.616], [6.279, 9.683, 18.135], [4.832, 3.182, 14.582], [9.241, 7.735, 14.324], [1.04, 1.658, 21.359], [1.018, 9.878, 16.117], [1.04, 3.125, 19.968], [1.042, 6.909, 21.354], [2.632, 1.672, 17.808], [3.009, 4.391, 18.055], [6.114, 8.444, 16.434], [6.3, 0.368, 21.732], [4.543, 3.12, 19.966], [2.792, 5.616, 21.72], [9.796, 9.496, 20.261], [8.039, 5.651, 19.777], [2.791, 4.239, 20.255], [8.04, 3.124, 19.97], [1.034, 5.649, 19.774], [6.634, 1.67, 17.776], [4.777, 4.926, 15.64], [6.614, 7.692, 13.223], [9.877, 8.417, 15.967], [1.182, 7.415, 16.042], [2.793, 8.056, 21.786], [8.669, 1.444, 16.048], [4.618, 0.813, 17.659], [9.486, 4.502, 18.152], [6.294, 5.616, 21.734], [10.444, 0.471, 14.137], [6.293, 8.058, 21.791], [2.806, 8.628, 16.379], [6.299, 9.491, 20.263], [8.051, 0.4, 19.779], [0.874, 0.671, 17.759], [8.195, 3.006, 17.594], [6.292, 4.243, 20.26], [7.228, 6.855, 15.65], [9.791, 2.81, 21.788], [2.793, 0.367, 21.728], [8.045, 6.906, 21.362], [2.792, 2.808, 21.786], [2.916, 6.986, 17.745], [6.51, 4.415, 18.093], [1.045, 8.376, 19.964], [9.79, 5.617, 21.73], [2.796, 9.492, 20.261], [4.425, 7.389, 15.639], [4.588, 9.873, 16.245], [1.208, 10.301, 14.615], [4.187, 4.663, 12.114], [7.774, 7.318, 14.198], [9.622, 1.72, 18.264], [4.655, 6.163, 14.701], [6.121, 7.025, 17.878]]}, "structure_after_r2SCAN": {"cell_angstrom": [10.5, 10.5, 27.0], "elements": "O O Si O O O O Si Si O O Si O O O Si O O Si Si Si O O Si O O O Si O O Si Si O O O O O Si Si O O O Si Si O O Si O O Si O O O O O O O O O Si O Si Si O O O O Si Si O O Si O Hf O Hf O Hf Hf O O Hf Hf O O O O Hf O O O O O O O Hf O Hf O Hf O Hf O O Hf O O Hf O O O Hf O Hf O O O O O Hf O O O Hf O O O O Hf Hf O Hf Hf Hf O O O Hf O O O O O Hf O O Be Be Be O Be O", "tags": "01110100010100111001001000001100110001001010111011101010000110101111011111221112112122221122211211111212211122222222111112111212122112122221122211111111", "positions_angstrom": [[2.293, 9.936, 7.185], [7.837, 0.578, 9.987], [5.218, 7.201, 12.315], [3.546, 2.431, 10.048], [10.026, 10.475, 7.39], [9.265, 5.499, 11.549], [7.614, 9.796, 6.081], [3.198, 8.731, 6.59], [0.568, 2.601, 8.658], [3.53, 0.613, 12.363], [9.346, 1.275, 5.293], [3.0, 9.569, 12.632], [1.461, 1.271, 8.666], [9.196, 4.045, 5.424], [4.626, 2.973, 12.287], [6.699, 6.245, 9.757], [4.591, 5.741, 12.972], [6.15, 9.936, 8.237], [1.002, 10.329, 8.084], [8.095, 4.365, 11.629], [3.392, 6.002, 7.467], [3.493, 7.612, 7.743], [7.617, 4.496, 13.204], [0.441, 7.893, 5.79], [5.853, 1.203, 6.275], [0.282, 7.858, 7.432], [1.754, 5.787, 7.533], [6.083, 5.442, 6.732], [8.099, 7.074, 9.844], [5.34, 0.628, 10.693], [0.398, 6.431, 8.242], [9.341, 2.633, 6.214], [6.978, 4.793, 10.507], [2.65, 2.677, 14.313], [2.081, 8.043, 5.518], [0.166, 2.857, 7.116], [4.703, 9.292, 6.109], [3.041, 3.964, 9.662], [6.062, 10.117, 6.62], [10.09, 9.16, 5.209], [0.836, 4.12, 16.067], [6.029, 2.026, 8.736], [9.673, 1.194, 14.838], [9.2, 10.286, 5.985], [0.734, 9.436, 9.409], [1.475, 3.783, 9.262], [0.286, 9.566, 10.952], [9.614, 5.577, 7.646], [10.062, 0.508, 11.22], [4.24, 1.674, 11.304], [9.711, 2.443, 9.472], [6.267, 6.156, 8.175], [3.231, 4.866, 10.952], [4.55, 5.86, 6.265], [1.676, 9.407, 11.745], [10.116, 6.56, 5.278], [7.469, 5.895, 5.959], [5.995, 3.833, 6.736], [8.076, 2.392, 7.193], [6.331, 0.593, 9.413], [4.116, 8.411, 12.38], [9.087, 5.544, 6.07], [8.989, 1.547, 10.585], [3.85, 4.76, 8.436], [9.82, 8.314, 11.377], [6.563, 2.283, 14.179], [5.592, 6.954, 10.738], [9.468, 6.882, 10.709], [6.465, 2.39, 7.218], [8.375, 2.764, 11.496], [0.29, 6.555, 9.808], [7.819, 3.264, 14.274], [9.255, 2.532, 14.038], [7.864, -0.416, 17.472], [4.296, -0.214, 19.587], [7.788, 1.047, 21.166], [2.425, 9.095, 17.918], [0.829, 5.452, 17.381], [2.102, 2.614, 16.179], [6.034, 2.198, 21.595], [9.404, 6.361, 17.236], [7.637, 5.354, 17.28], [9.534, 3.633, 20.064], [7.88, 3.81, 15.826], [4.296, 5.035, 19.582], [9.541, -0.243, 21.54], [0.785, -0.209, 19.583], [4.29, 6.295, 21.163], [7.737, 8.767, 15.962], [2.42, 9.398, 14.157], [9.544, 7.448, 21.593], [7.792, 7.763, 19.78], [4.293, 7.762, 19.775], [9.607, 9.04, 17.894], [0.439, 1.434, 15.901], [4.289, 1.047, 21.166], [4.265, 1.795, 16.152], [4.278, 5.166, 17.451], [6.071, 9.087, 17.95], [4.618, 2.695, 14.448], [9.093, 7.141, 14.156], [0.786, 1.048, 21.165], [0.736, 9.308, 15.908], [0.785, 2.515, 19.773], [0.788, 6.298, 21.16], [2.39, 1.09, 17.611], [2.717, 3.854, 17.856], [5.906, 7.903, 16.228], [6.045, -0.243, 21.538], [4.288, 2.509, 19.771], [2.538, 5.006, 21.525], [9.541, 8.885, 20.067], [7.784, 5.041, 19.583], [2.537, 3.628, 20.061], [7.786, 2.514, 19.775], [0.78, 5.038, 19.58], [6.391, 1.085, 17.616], [4.56, 4.457, 15.425], [6.461, 7.479, 13.283], [9.673, 7.808, 15.814], [1.0, 6.851, 15.868], [2.538, 7.445, 21.591], [8.386, 0.926, 15.834], [4.405, 0.294, 17.493], [9.237, 3.881, 17.988], [6.039, 5.006, 21.539], [10.212, 0.0, 13.925], [6.038, 7.447, 21.597], [2.586, 8.112, 16.184], [6.044, 8.881, 20.069], [7.796, -0.21, 19.584], [0.63, 0.082, 17.57], [7.941, 2.43, 17.402], [6.037, 3.632, 20.066], [7.048, 6.295, 15.52], [9.536, 2.199, 21.593], [2.538, -0.244, 21.534], [7.79, 6.295, 21.167], [2.537, 2.197, 21.591], [2.745, 6.434, 17.539], [6.248, 3.84, 17.912], [0.791, 7.765, 19.769], [9.535, 5.007, 21.535], [2.542, 8.881, 20.066], [4.21, 6.936, 15.433], [4.377, 9.369, 16.108], [0.968, 9.86, 14.464], [4.154, 4.513, 12.033], [7.61, 6.79, 14.097], [9.357, 1.102, 18.059], [4.508, 5.736, 14.541], [5.876, 6.458, 17.685]]}, "run_times": ["melt and quench of 2 cells with the learned potential PET-MAD, 64 runs (152 atoms): 2,042 to 4,110 s each on 4 vCPUs (AMD EPYC, Intel Xeon).", "r²SCAN relaxation, 128 runs (152 atoms): 95 to 919 s each on 16 vCPUs (AMD EPYC, Intel Xeon).", "HSE06 single point, 4 runs (152 atoms): 384 to 696 s each on 16 vCPUs (AMD EPYC, Intel Xeon)."]}